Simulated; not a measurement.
{"formula": "LaY2Zn4Si4", "space_group": "Immm", "property": "orbital make-up of the electronic states", "method": {"name": "r²SCAN, with Löwdin's projections of the states", "program": "our DFT code", "known_error": "In our tests on 61 crystals, our DFT code and VASP agreed within 0.05 eV on a centre and 1 point on a share nine times in ten, but another choice of orbitals often changes a share by 10 to 60% of itself, and typically moves a centre by 0.1 eV, or by 0.3 for an early metal's d and 0.7 for a metal's p."}, "notes": ["Our DFT code projects the states on free atoms' orbitals, made orthogonal by Löwdin's method, and our own script averages over energy, so counts and shares are approximate.", "A shell's centre is the mean energy of the middle 80% of its filled states, over all its element's atoms, and its marks are the means around their 10% and 90% points. Its count includes its share of the bonds, so a formally empty shell has one too.", "In our tests against measurement (in arXiv:1505.05245 and arXiv:2007.11150), r²SCAN put the d states of Zn and Cd 1.6 to 3.2 eV too high.", "Energies are from the Fermi level, and states are counted down to −12 eV, or −17 for La 5d, Y 4d, Zn 3d and Si 3p. A shell may have gaps between its marks, so its centre is a mean and needn't be a level. Weight in a distant band can pull a mark far out, and the centre too.", "Densities of states are of both spins, and are converged to about 5%, except beside narrow peaks and in dips. Those at the Fermi level are averaged over about 0.1 eV, so beside a steep edge they take in its tail.", "The rest of the states lies in shells that aren't named, such as most elements' outer s, or in no orbital, as between the atoms. Most metals' empty p shells aren't projected on, so their neighbours' counts and shares take in part of that weight.", "The d shells of La and Y are wide enough to take in part of the neighbours' states, so their weight in the filled states and at the Fermi level can be too high.", "The f shell of La is empty in the free atom, so its count is mixed in from other states, and its weight in the filled states and at the Fermi level depends much on the projection."], "values": {"filled_shells": {"La 5d": {"electrons_per_atom": 2.6, "centre_eV": -2.41, "lower_mark_eV": -7.9, "upper_mark_eV": -0.4}, "La 4f": {"electrons_per_atom": 0.2, "centre_eV": -2.06, "lower_mark_eV": -6.2, "upper_mark_eV": -0.3}, "Y 4d": {"electrons_per_atom": 2.4, "centre_eV": -2.48, "lower_mark_eV": -7.7, "upper_mark_eV": -0.3}, "Zn 3d": {"electrons_per_atom": 9.9, "centre_eV": -8.0, "lower_mark_eV": -8.5, "upper_mark_eV": -7.5}, "Si 3p": {"electrons_per_atom": 3.5, "centre_eV": -3.28, "lower_mark_eV": -7.1, "upper_mark_eV": -1.2}}, "states_at_the_fermi_level_per_eV_per_atom": 0.27, "mean_states_per_eV_per_atom_in_ranges_from_the_fermi_level": {"−1.5 to 0 eV": 0.36, "−0.3 to 0 eV": 0.34, "0 to 0.3 eV": 0.21, "0 to 1.5 eV": 0.34}, "shares_at_the_fermi_level_percent": {"Y 4d": 39, "Si 3p": 22, "La 5d": 19, "La 4f": 2, "Zn 3d": 2, "the rest": 17}, "states_at_the_fermi_level_per_eV_per_atom_of_its_element": {"La 5d": 0.58, "La 4f": 0.056, "Y 4d": 0.58, "Zn 3d": 0.013, "Si 3p": 0.16}}, "structure": {"cell": {"a": 4.16, "b": 4.12, "c": 24.532}, "sites": [["La", "2a", 0, 0, 0], ["Y", "4j", 0.5, 0, 0.3551], ["Zn", "4i", 0, 0, 0.2498], ["Zn", "4j", 0.5, 0, 0.0964], ["Si", "4i", 0, 0, 0.451], ["Si", "4j", 0.5, 0, 0.1913]], "relaxed_in": "r²SCAN", "starting_structure": "a calculated one from the Open Quantum Materials Database"}, "ground_state": {"method": "r²SCAN", "program": "our DFT code", "energy_above_hull_meV_per_atom": 35, "magnetic_order": "none"}, "notes_on_the_results": {"notes": ["Within 1.5 eV of the Fermi level the density of states, per eV and atom and averaged over about 0.1 eV, is highest (0.64) at +1.05 eV. Within 1.5 eV of the Fermi level it is lowest (0.12) at +0.55 eV."]}, "run_times": {"this_property": ["Our DFT code, r²SCAN single point with density of states (11 atoms, 9×9×9 k-mesh, 16×16×16 k-mesh for the density of states): 56 s on 16 vCPUs (AMD EPYC)."]}}